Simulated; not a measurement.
{"material": "amorphous Si₆₀Mg₄₀ oxide", "family": "silicate glasses and oxynitrides", "design": {"base": "Si", "second": "Mg", "second_percent": 40, "third": null, "third_percent": 0, "fourth": null, "fourth_percent": 0, "nitrogen": 0}, "nominal_atomic_percent": {"Mg": 15.38, "O": 61.54, "Si": 23.08}, "method": "One cell of this glass, which learned potentials quenched from the melt and DFT then relaxed. One cell's values scatter about the glass's. Springs kept the hot anions from pairing. So fast a quench leaves more disorder than a real glass has, and the composition may really crystallise or unmix. VASP then calculated the cells in r²SCAN+rVV10 at one k-point, without spin. A cell counts as relaxed if no force is over 0.15 eV/Å. A learned potential proposes how the ions follow a strain or a field, and directions in which it slides are pinned. That can leave one cell's modulus a fifth too high. The moduli are Voigt's averages, an upper bound. Neighbours are counted within 1.32 times the cation's usual distance to its three nearest anions, and their means are over the cations. The mean bond length averages each kind of bond's median. The formation energy is from the elements' crystals and molecules, whose runs had their own cutoff and k-meshes, with no correction. The electrons' responses are plain r²SCAN's. The spectrum is of independent electrons on a finer mesh, with the empty bands raised by HSE06's shift. Tauc's line is fitted where α is 30,000 to 200,000 per cm, and no gap is given where it ends well below the cells' lowest transitions. The index is at 633 nm, from ε∞ in a finite field, with that spectrum's dispersion.", "check_against_measurements": {"summary": "Against measurements on dense films and bulk glasses of oxides and oxynitrides, this method's mean error, and its root-mean-square error in a change, were: density 1% low and 5% (45 cases); Young's modulus 18% low and 21% (29 cases); index 1% high and 3% (34 cases); dielectric constant κ 3% low and 37% (76 cases); Tauc gap 13% low and 23% (31 cases, and 1 with no value). Over amorphous materials of all sorts, they were 1% high and 2% for 50 bond lengths, and 1% high and 13% for 53 coordination numbers. No formation energy or thermal conductivity was compared.", "properties": {"density": {"bar": "met", "least_change_taken_as_resolved": "12%"}, "Young's modulus": {"bar": "missed, with an error in a change of 21% (23% among films), against a bar of 11% and 64% for predicting no change", "least_change_taken_as_resolved": "26%"}, "refractive index": {"bar": "missed, with an error in a change of 4.1% among films, against a bar of 3.5% and 19% for predicting no change", "least_change_taken_as_resolved": "7%"}, "dielectric constant κ": {"bar": "missed, with an error in a change of 37% (45% among films), against a bar of 15% and 90% for predicting no change", "least_change_taken_as_resolved": "57%"}, "Tauc gap": {"bar": "missed, with an error in a change of 23%, against a bar of 9% and 39% for predicting no change", "least_change_taken_as_resolved": "26%"}, "mean bond length": {"bar": "missed, with an error in a change of 2.7% among films, against a bar of 2% and 22% for predicting no change", "least_change_taken_as_resolved": "4%"}, "mean coordination number": {"bar": "missed, with an error in a change of 13% (15% among films), against a bar of 10% and 69% for predicting no change", "least_change_taken_as_resolved": "17%"}}}, "atoms_in_the_cell": {"Mg": 15, "O": 61, "Si": 23}, "density_g_per_cm3": 2.586, "youngs_modulus_gpa": 73.015, "mean_coordination": 4.132, "mean_bond_length_angstrom": 1.785, "formation_energy_ev_per_atom": -2.962, "bulk_modulus_gpa": 53.598, "shear_modulus_gpa": 28.679, "failures": [], "structure_from_the_learned_potential": {"cubic_cell_side_angstrom": 10.871, "positions_angstrom": {"Mg": [[3.943, 3.655, 8.676], [9.643, 2.994, 2.437], [8.308, 6.559, 6.428], [8.781, 8.838, 8.471], [8.853, 1.469, 8.576], [0.753, 0.131, 3.666], [3.565, 10.535, 5.578], [2.27, 8.646, 8.071], [10.689, 6.226, 3.917], [5.142, 5.254, 6.371], [1.001, 5.136, 1.365], [1.523, 7.969, 2.511], [0.694, 0.832, 6.613], [7.059, 3.06, 10.772], [2.43, 4.733, 6.13]], "O": [[1.512, 10.562, 8.104], [8.632, 4.061, 3.727], [2.332, 4.579, 8.032], [8.055, 2.266, 1.573], [7.155, 1.117, 7.548], [2.884, 8.802, 6.187], [6.8, 5.346, 5.478], [1.391, 7.023, 8.68], [8.834, 9.204, 3.854], [10.672, 4.939, 7.963], [5.557, 8.448, 1.766], [7.126, 9.198, 9.272], [4.938, 10.228, 8.175], [10.757, 6.811, 1.977], [6.556, 7.707, 4.048], [1.483, 7.297, 4.389], [8.494, 6.746, 8.344], [4.903, 6.093, 2.5], [2.444, 6.629, 1.549], [7.318, 10.459, 1.299], [4.804, 1.999, 8.505], [10.645, 10.505, 5.329], [3.174, 4.237, 1.6], [10.172, 2.262, 7.185], [2.469, 3.491, 4.4], [0.593, 9.643, 2.268], [0.197, 2.032, 3.797], [8.07, 0.267, 5.241], [8.784, 8.827, 6.497], [8.216, 7.357, 2.09], [0.448, 4.579, 3.173], [2.744, 10.781, 3.713], [0.948, 4.684, 10.195], [9.01, 6.772, 4.607], [0.422, 1.802, 9.559], [5.069, 5.331, 8.319], [4.723, 7.888, 9.159], [4.215, 5.823, 10.712], [0.916, 10.25, 10.631], [3.949, 8.122, 3.892], [5.081, 10.861, 2.454], [6.688, 6.363, 10.191], [7.832, 1.294, 10.175], [0.504, 4.08, 5.68], [3.538, 6.252, 5.745], [7.022, 2.704, 5.36], [2.659, 2.814, 10.362], [9.213, 6.144, 10.817], [8.026, 4.194, 9.507], [4.397, 1.867, 4.066], [0.313, 3.093, 1.055], [5.08, 10.055, 10.737], [9.871, 10.627, 8.751], [3.214, 1.638, 1.689], [5.401, 0.645, 6.079], [2.562, 1.365, 5.991], [8.846, 4.421, 6.335], [4.128, 3.562, 6.25], [9.754, 0.371, 1.082], [5.177, 3.06, 0.294], [9.796, 8.67, 0.364]], "Si": [[1.166, 5.45, 8.728], [10.673, 9.933, 0.905], [0.485, 0.141, 9.268], [3.817, 0.832, 2.939], [9.47, 7.238, 1.08], [5.789, 9.98, 1.312], [10.239, 3.838, 6.879], [5.213, 6.352, 9.552], [5.579, 9.294, 9.372], [3.484, 2.489, 5.251], [9.136, 9.874, 5.325], [3.764, 5.754, 1.384], [5.498, 0.828, 7.797], [1.011, 3.004, 10.506], [3.699, 2.897, 0.78], [5.263, 7.572, 3.077], [2.928, 7.589, 5.096], [8.148, 7.747, 3.656], [7.795, 4.131, 5.054], [6.983, 1.208, 5.884], [8.211, 0.86, 0.804], [8.128, 5.788, 9.611], [0.865, 3.422, 4.172]]}}, "structure_relaxed_by_dft": {"cubic_cell_side_angstrom": 10.844, "positions_angstrom": {"Mg": [[3.924, 3.636, 8.595], [9.622, 2.983, 2.431], [8.279, 6.582, 6.403], [8.766, 8.822, 8.45], [8.832, 1.483, 8.566], [0.745, 0.128, 3.655], [3.551, 10.517, 5.594], [2.221, 8.639, 8.039], [10.675, 6.219, 3.917], [5.133, 5.25, 6.353], [1.004, 5.132, 1.364], [1.545, 7.954, 2.507], [0.69, 0.85, 6.586], [7.041, 3.054, 10.755], [2.417, 4.741, 6.107]], "O": [[1.507, 10.548, 8.067], [8.628, 4.064, 3.713], [2.304, 4.561, 8.003], [8.026, 2.259, 1.587], [7.149, 1.128, 7.52], [2.88, 8.785, 6.182], [6.775, 5.363, 5.439], [1.367, 7.017, 8.652], [8.822, 9.191, 3.823], [10.624, 4.923, 7.966], [5.524, 8.407, 1.734], [7.122, 9.16, 9.275], [4.955, 10.184, 8.138], [10.739, 6.805, 1.974], [6.541, 7.714, 4.029], [1.476, 7.281, 4.387], [8.477, 6.732, 8.317], [4.911, 6.049, 2.508], [2.453, 6.609, 1.55], [7.296, 10.42, 1.31], [4.806, 1.985, 8.518], [10.621, 10.478, 5.321], [3.155, 4.205, 1.608], [10.131, 2.255, 7.159], [2.465, 3.498, 4.405], [0.602, 9.616, 2.261], [0.197, 2.025, 3.797], [8.047, 0.274, 5.209], [8.748, 8.806, 6.472], [8.189, 7.33, 2.065], [0.454, 4.576, 3.16], [2.728, 10.748, 3.735], [0.956, 4.683, 10.182], [8.993, 6.762, 4.588], [0.417, 1.806, 9.523], [5.061, 5.306, 8.294], [4.725, 7.853, 9.158], [4.217, 5.771, 10.694], [0.925, 10.232, 10.599], [3.931, 8.1, 3.867], [5.059, 10.818, 2.46], [6.689, 6.312, 10.173], [7.804, 1.286, 10.156], [0.49, 4.079, 5.67], [3.54, 6.243, 5.734], [6.994, 2.718, 5.337], [2.656, 2.802, 10.329], [9.215, 6.109, 10.78], [8.031, 4.155, 9.462], [4.385, 1.876, 4.046], [0.305, 3.085, 1.055], [5.056, 10.047, 10.704], [9.839, 10.601, 8.731], [3.172, 1.607, 1.687], [5.381, 0.661, 6.062], [2.554, 1.375, 5.987], [8.806, 4.426, 6.321], [4.121, 3.557, 6.261], [9.729, 0.371, 1.085], [5.176, 3.015, 0.344], [9.778, 8.648, 0.349]], "Si": [[1.149, 5.44, 8.713], [10.653, 9.909, 0.9], [0.483, 0.148, 9.239], [3.796, 0.818, 2.941], [9.456, 7.215, 1.066], [5.764, 9.947, 1.307], [10.194, 3.836, 6.866], [5.21, 6.315, 9.538], [5.572, 9.262, 9.356], [3.486, 2.492, 5.246], [9.112, 9.854, 5.3], [3.764, 5.715, 1.393], [5.499, 0.824, 7.784], [1.011, 3.002, 10.481], [3.683, 2.864, 0.786], [5.249, 7.545, 3.062], [2.925, 7.577, 5.085], [8.132, 7.733, 3.63], [7.77, 4.144, 5.029], [6.964, 1.222, 5.856], [8.181, 0.852, 0.815], [8.129, 5.755, 9.576], [0.861, 3.421, 4.163]]}}, "run_times": ["melt and quench on the learned potential PET-MAD-S 1.6 (with VASP's single points, to correct its pressure), 4 runs (99 atoms): 5,955 to 6,135 s each on 4 vCPUs (AMD EPYC).", "r²SCAN+rVV10 relaxation in VASP, 6 runs (99 to 101 atoms): 175 to 725 s each on 16 vCPUs (AMD EPYC, Intel Xeon).", "r²SCAN response to a field in VASP, 4 runs (99 to 101 atoms): 761 to 1,679 s each on 16 vCPUs (AMD EPYC).", "r²SCAN+rVV10 force constants in VASP, 4 runs (99 to 101 atoms): 388 to 607 s each on 16 vCPUs (AMD EPYC, Intel Xeon).", "r²SCAN+rVV10 elastic constants in VASP, 6 runs (99 to 101 atoms): 575 to 927 s each on 16 vCPUs (AMD EPYC, Intel Xeon).", "HSE06 levels in VASP, 4 runs (99 to 101 atoms): 75 to 143 s each on 16 vCPUs (AMD EPYC, Intel Xeon).", "r²SCAN optical spectrum in VASP, 4 runs (99 to 101 atoms): 360 to 590 s each on 16 vCPUs (AMD EPYC, Intel Xeon).", "melt and quench on the learned potential PET-MAD-S 1.6, 2 runs (101 atoms): 4,524 to 4,582 s each on 4 vCPUs (AMD EPYC)."]}